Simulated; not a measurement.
{"formula": "Nb6VAl", "space_group": "Cmmm", "property": "orbital make-up of the electronic states", "method": {"name": "r²SCAN, with Löwdin's projections of the states", "program": "our DFT code", "known_error": "In our tests on 61 crystals, our DFT code and VASP agreed within 0.05 eV on a centre and 1 point on a share nine times in ten, but another choice of orbitals often changes a share by 10 to 60% of itself, and typically moves a centre by 0.1 eV, or by 0.3 for an early metal's d and 0.7 for a metal's p."}, "notes": ["Our DFT code projects the states on free atoms' orbitals, made orthogonal by Löwdin's method, and our own script averages over energy, so counts and shares are approximate.", "A shell's centre is the mean energy of the middle 80% of its filled states, over all its element's atoms, and its marks are the means around their 10% and 90% points. Its count includes its share of the bonds, so a formally empty shell has one too.", "Energies are from the Fermi level, and states are counted down to −17 eV. A shell may have gaps between its marks, so its centre is a mean and needn't be a level. Weight in a distant band can pull a mark far out, and the centre too.", "Densities of states are of both spins, and are converged to about 5%, except beside narrow peaks and in dips. Those at the Fermi level are averaged over about 0.1 eV, so beside a steep edge they take in its tail.", "The rest of the states lies in shells that aren't named, such as most elements' outer s, or in no orbital, as between the atoms. Most metals' empty p shells aren't projected on, so their neighbours' counts and shares take in part of that weight.", "The remaining notes are on the crystal's structure and ground state.", "r²SCAN can give a metal moments that are too large, or that the real one lacks, and can choose the wrong order."], "values": {"filled_shells": {"Nb 4d": {"electrons_per_atom": 4.3, "centre_eV": -1.82, "lower_mark_eV": -3.5, "upper_mark_eV": -0.4}, "V 3d": {"electrons_per_atom": 3.8, "centre_eV": -1.34, "lower_mark_eV": -2.9, "upper_mark_eV": -0.3}, "Al 3p": {"electrons_per_atom": 2.3, "centre_eV": -2.53, "lower_mark_eV": -4.3, "upper_mark_eV": -0.6}}, "states_at_the_fermi_level_per_eV_per_atom": 0.94, "mean_states_per_eV_per_atom_in_ranges_from_the_fermi_level": {"−1.5 to 0 eV": 1.3, "−0.3 to 0 eV": 0.9, "0 to 0.3 eV": 0.93, "0 to 1.5 eV": 0.71}, "shares_at_the_fermi_level_percent": {"Nb 4d": 66, "V 3d": 16, "Al 3p": 4, "the rest": 14}, "states_at_the_fermi_level_per_eV_per_atom_of_its_element": {"Nb 4d": 0.83, "V 3d": 1.17, "Al 3p": 0.32}}, "structure": {"cell": {"a": 6.617, "b": 9.131, "c": 4.566}, "sites": [["Nb", "4e", 0.25, 0.25, 0], ["Nb", "4h", 0.2309, 0, 0.5], ["Nb", "4j", 0, 0.2584, 0.5], ["V", "2a", 0, 0, 0], ["Al", "2b", 0.5, 0, 0]], "relaxed_in": "r²SCAN", "starting_structure": "a calculated one from the Alexandria database"}, "ground_state": {"method": "r²SCAN", "program": "our DFT code", "energy_above_hull_meV_per_atom": 68, "magnetic_order": "ferromagnetic"}, "notes_on_the_results": {"notes": ["Within 1.5 eV of the Fermi level the density of states, per eV and atom and averaged over about 0.1 eV, is highest (1.68) at −1.10 eV. It stays above half of that from −2.38 to +0.23 eV, which reaches beyond those 1.5 eV. Within 1.5 eV of the Fermi level it is lowest (0.58) at +0.65 eV."]}, "run_times": {"this_property": ["Our DFT code, r²SCAN single point with density of states (8 atoms, 392 k-points, 2,160-point k-mesh for the density of states, spin-polarised): 73 s on 16 vCPUs (Intel Xeon)."]}}